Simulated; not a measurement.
{"material": "amorphous SiO₂/largely crystalline HfO₂ with an oxide layer of 50% B and 50% Ra", "family": "dipole layers between amorphous silica and largely crystalline hafnia", "design": {"dopant": "Ra", "codopant": "B", "share": 50}, "added_cations_1e14_per_cm2": {"B": 3.63, "Ra": 3.63}, "method": "Learned potentials made this structure. NEP89 quenched the two films, and PET-MAD relaxed them, and then, with every mass set to 25 u, melted the middle of the stack at 5000 K, held it at 3200 K for 4.5 ps, cooled it to 1400 K in 9 ps and then to 100 K, and relaxed it. r²SCAN at 500 eV (PAW, Γ point, dipole correction) then relaxed it for up to 12 steps, towards 0.12 eV/Å. Atoms tagged 0 stayed where the potentials put them, and those tagged 2 moved as one body. The undoped stacks' and crystalline oxides' values were calculated beforehand in the DFT code, with the same PAW files. A threshold shift is the vacuum step of a blank, which is the same stack with a layer of HfO₂, less this stack's.", "check_against_measurements": "This method missed its check: for six elements, differences between mean shifts were 0.32 V off, where 0.25 was allowed and predicting no change gives 0.44. That supports a large change's direction, and not its size. The other quantities are unchecked. No measured shift was compared for B. No measured shift was compared for Ra.", "limits": "There is no silicon channel, gate metal or fixed charge, and the layer was put at the interface by hand. The potentials have no explicit long-range electrostatics. PET-MAD's energies favour large dipoles more than r²SCAN's do, so it probably exaggerates differences between layers. The slab's free faces can set its gap. The melt's height is fixed by an assumed volume for each oxide, which the added thickness mostly repeats.", "note": "This is one small glass. Its step scatters from glass to glass by 0.6 to 1.2 V, depending on the layer, so only the mean of many is a prediction. A state's shares are as the DFT code divides it among the atoms, and another division would give other shares.", "zero_of_the_shifts": "The blank only adds HfO₂ to HfO₂, which should shift nothing, yet its vacuum step lies 0.26 ± 0.05 V from that of the stack with no layer, for an unknown cause. So the zero of these shifts is unsure by about that much, and those from the blank were mostly more negative than the measured ones.", "threshold_shift_of_all_cells_V": {"mean": -0.933, "standard_error": 0.08, "cells": 128, "mean_from_the_stack_with_no_layer": -0.669}, "r2SCAN": {"vacuum_step_hafnia_less_silica_eV": -0.755, "slab_gap_eV": 4.307, "highest_filled_state_shares": {"O": 0.95, "Si": 0.0, "Hf": 0.04, "B": 0.0, "Ra": 0.0}, "lowest_empty_state_shares": {"O": 0.6, "Si": 0.03, "Hf": 0.18, "B": 0.02, "Ra": 0.17}, "threshold_shift_V": -0.707, "largest_force_left_eV_per_angstrom": 0.081, "dopants": {"B": {"effective_coordination_number": 2.93, "oxygen_bond_angstrom": 1.368, "share_of_its_oxygens_on_Si": 0.5, "share_of_its_oxygens_on_Hf": 0.33}, "Ra": {"effective_coordination_number": 5.97, "oxygen_bond_angstrom": 2.802, "share_of_its_oxygens_on_Si": 0.35, "share_of_its_oxygens_on_Hf": 0.55}}, "Si_O_Si_bridges": 45, "oxygens_on_one_Si": 7, "O_O_bonds": 0}, "structure_from_the_learned_potentials": {"cell_angstrom": [10.5, 10.5, 29.0], "elements": "O Si O O O O O O O O O O O Si Si Si O O Si Si O O O O Si Si O Si Si O Si O Si O O O O Si O Si Si O O O Si O O O O O Si O O O O O O O Si O Si O Si O O Si Si Si Si O O O Hf O O Hf Hf O O O O O O O O O O O O Hf O O O Hf O Hf O O O O O O Hf O Hf O O Hf Hf Hf O O Hf O O O Hf Hf O O O O Hf O Hf Hf O Hf O Hf O Hf O O Hf Hf O O O Hf O O O Hf B O O O O B O Ra B Ra O O O B Ra Ra O O", "tags": "011001110001000011001101111100011001001110000010100101100001111000110011111211222221112122211112112122211122112122221122112121221122211222111212111111111111111111", "positions_angstrom": [[9.02, 7.674, 5.942], [6.496, 8.106, 13.52], [2.839, 7.393, 10.787], [6.569, 7.898, 8.551], [5.704, 0.952, 7.593], [2.976, 8.825, 12.644], [6.291, 6.711, 12.728], [2.779, 1.706, 9.504], [7.184, 9.766, 6.004], [5.627, 4.313, 5.375], [6.888, 3.154, 7.26], [1.137, 2.741, 11.169], [9.786, 10.264, 5.901], [10.114, 6.482, 6.28], [3.222, 9.884, 6.222], [6.782, 3.162, 5.632], [7.797, 8.272, 14.365], [1.355, 6.743, 12.871], [4.653, 4.762, 6.641], [9.652, 3.538, 5.916], [5.634, 6.095, 10.239], [0.288, 7.244, 10.165], [3.261, 10.345, 7.774], [5.779, 2.733, 9.65], [5.463, 5.684, 11.788], [1.782, 6.714, 9.773], [1.943, 9.795, 10.027], [9.692, 7.542, 11.301], [9.175, 4.836, 8.538], [6.327, 1.685, 5.141], [5.993, 0.391, 6.069], [6.967, 10.136, 9.981], [2.964, 9.762, 11.319], [0.166, 2.249, 5.774], [3.303, 5.57, 6.217], [0.032, 4.448, 12.45], [5.41, 5.811, 7.607], [2.508, 6.942, 6.634], [4.469, 9.978, 10.741], [5.442, 2.807, 11.225], [7.701, 8.871, 9.242], [2.224, 7.022, 8.226], [3.272, 8.268, 6.141], [9.987, 6.098, 7.872], [8.67, 9.215, 6.432], [1.891, 0.118, 5.6], [8.433, 8.156, 10.508], [4.352, 3.371, 7.478], [6.008, 1.382, 11.831], [10.084, 5.055, 5.469], [0.534, 0.724, 6.304], [9.736, 4.288, 9.951], [1.067, 7.062, 5.922], [2.532, 0.727, 12.017], [6.033, 4.136, 11.946], [8.748, 9.251, 8.054], [8.274, 3.358, 5.06], [9.363, 3.619, 7.499], [5.638, 2.512, 8.066], [3.852, 2.926, 11.509], [5.963, 10.331, 11.231], [3.928, 5.785, 12.257], [0.528, 4.22, 10.91], [4.597, 10.316, 5.501], [0.81, 0.624, 7.933], [6.348, 6.304, 8.807], [2.578, 2.058, 11.068], [2.946, 7.12, 12.514], [2.168, 0.381, 8.823], [7.698, 5.417, 8.802], [6.32, 9.419, 12.52], [1.684, 5.118, 10.196], [8.996, 3.319, 15.411], [9.215, 5.045, 14.299], [7.348, 9.117, 20.27], [2.062, 0.919, 23.507], [2.039, 10.48, 19.801], [0.412, 3.798, 20.141], [3.811, 7.317, 23.939], [3.811, 10.124, 23.88], [7.31, 10.126, 23.887], [7.313, 2.068, 23.938], [3.812, 4.875, 23.885], [9.052, 3.684, 18.34], [5.503, 3.86, 18.333], [9.567, 6.398, 17.981], [9.052, 4.922, 21.931], [3.846, 1.031, 20.08], [9.061, 7.643, 22.124], [9.061, 0.921, 23.51], [5.56, 10.17, 21.926], [5.415, 8.981, 18.193], [5.278, 8.315, 14.659], [5.617, 10.283, 19.729], [0.259, 9.062, 20.311], [2.062, 6.169, 23.512], [0.319, 6.329, 20.199], [1.98, 9.08, 18.311], [9.051, 10.17, 21.925], [7.272, 6.179, 19.421], [7.31, 4.877, 23.893], [5.561, 4.921, 21.93], [5.563, 0.92, 23.511], [9.0, 1.086, 17.969], [5.669, 5.133, 19.878], [3.772, 9.015, 20.235], [3.812, 2.065, 23.937], [0.313, 3.506, 22.412], [0.42, 2.577, 18.408], [2.076, 5.16, 19.787], [2.059, 4.917, 21.929], [7.31, 3.758, 20.263], [3.814, 8.755, 22.409], [2.063, 2.391, 22.12], [5.562, 7.642, 22.126], [2.059, 10.166, 21.924], [3.694, 7.926, 18.421], [9.069, 5.193, 19.701], [0.31, 10.125, 23.877], [0.313, 7.317, 23.937], [0.252, 1.079, 19.857], [5.486, 1.315, 18.103], [0.312, 8.754, 22.407], [8.781, 10.234, 15.989], [7.312, 3.511, 22.414], [8.966, 10.407, 19.895], [7.313, 7.319, 23.94], [3.813, 3.506, 22.411], [8.78, 1.93, 14.15], [7.2, 2.602, 18.455], [0.314, 2.066, 23.936], [9.06, 6.172, 23.515], [5.564, 2.393, 22.125], [4.02, 6.29, 19.586], [0.351, 7.74, 18.756], [5.563, 6.17, 23.515], [9.062, 2.394, 22.123], [0.311, 4.876, 23.883], [2.153, 3.858, 18.214], [3.837, 2.472, 18.701], [1.929, 6.57, 18.213], [2.062, 7.64, 22.122], [9.365, 9.284, 18.11], [7.311, 8.76, 22.411], [4.201, 7.56, 15.123], [4.018, 7.338, 16.455], [3.344, 6.996, 14.244], [3.753, 3.782, 20.293], [10.334, 8.531, 12.466], [9.067, 10.383, 17.264], [0.534, 8.042, 14.725], [0.27, 0.222, 14.264], [0.57, 7.775, 13.435], [1.513, 5.654, 15.702], [2.155, 1.358, 18.189], [7.301, 1.1, 19.866], [7.332, 2.896, 16.381], [9.588, 5.286, 12.995], [6.583, 0.73, 14.991], [7.443, 7.41, 16.84], [0.186, 2.847, 16.306], [9.115, 6.304, 12.2]]}, "structure_after_r2SCAN": {"cell_angstrom": [10.5, 10.5, 29.0], "elements": "O Si O O O O O O O O O O O Si Si Si O O Si Si O O O O Si Si O Si Si O Si O Si O O O O Si O Si Si O O O Si O O O O O Si O O O O O O O Si O Si O Si O O Si Si Si Si O O O Hf O O Hf Hf O O O O O O O O O O O O Hf O O O Hf O Hf O O O O O O Hf O Hf O O Hf Hf Hf O O Hf O O O Hf Hf O O O O Hf O Hf Hf O Hf O Hf O Hf O O Hf Hf O O O Hf O O O Hf B O O O O B O Ra B Ra O O O B Ra Ra O O", "tags": "011001110001000011001101111100011001001110000010100101100001111000110011111211222221112122211112112122211122112122221122112121221122211222111212111111111111111111", "positions_angstrom": [[9.02, 7.674, 5.942], [6.676, 8.265, 13.341], [2.903, 7.443, 10.767], [6.569, 7.898, 8.551], [5.704, 0.952, 7.593], [3.172, 8.934, 12.57], [6.387, 6.805, 12.661], [2.741, 1.749, 9.465], [7.184, 9.766, 6.004], [5.627, 4.313, 5.375], [6.888, 3.154, 7.26], [1.16, 2.832, 11.187], [9.786, 10.264, 5.901], [10.114, 6.482, 6.28], [3.222, 9.884, 6.222], [6.782, 3.162, 5.632], [8.056, 8.521, 14.008], [1.47, 6.934, 12.899], [4.653, 4.762, 6.641], [9.652, 3.538, 5.916], [5.628, 6.109, 10.222], [0.335, 7.363, 10.091], [3.261, 10.345, 7.774], [5.803, 2.794, 9.626], [5.521, 5.76, 11.791], [1.82, 6.778, 9.783], [1.948, 9.834, 10.042], [9.776, 7.728, 11.243], [9.175, 4.836, 8.538], [6.327, 1.685, 5.141], [5.993, 0.391, 6.069], [6.966, 10.245, 9.842], [3.027, 9.88, 11.285], [0.166, 2.249, 5.774], [3.303, 5.57, 6.217], [0.098, 4.626, 12.438], [5.41, 5.811, 7.607], [2.508, 6.942, 6.634], [4.467, 10.187, 10.591], [5.47, 2.897, 11.195], [7.684, 8.915, 9.222], [2.224, 7.022, 8.226], [3.272, 8.268, 6.141], [9.987, 6.098, 7.872], [8.67, 9.215, 6.432], [1.891, 0.118, 5.6], [8.47, 8.306, 10.495], [4.352, 3.371, 7.478], [6.051, 1.475, 11.779], [10.084, 5.055, 5.469], [0.534, 0.724, 6.304], [9.751, 4.309, 9.949], [1.067, 7.062, 5.922], [2.559, 0.824, 11.992], [6.071, 4.202, 11.938], [8.748, 9.251, 8.054], [8.274, 3.358, 5.06], [9.363, 3.619, 7.499], [5.638, 2.512, 8.066], [3.875, 3.004, 11.452], [5.973, 10.456, 11.098], [3.987, 5.854, 12.253], [0.544, 4.307, 10.914], [4.597, 10.316, 5.501], [0.81, 0.624, 7.933], [6.348, 6.304, 8.807], [2.588, 2.143, 11.025], [3.066, 7.235, 12.51], [2.168, 0.381, 8.823], [7.698, 5.417, 8.802], [6.311, 9.482, 12.307], [1.693, 5.186, 10.184], [9.131, 3.68, 15.308], [9.372, 5.422, 14.276], [7.544, 9.762, 20.026], [2.267, 1.591, 23.257], [2.241, 11.092, 19.55], [0.582, 4.442, 19.878], [4.016, 7.99, 23.689], [4.016, 10.797, 23.63], [7.514, 10.798, 23.637], [7.518, 2.74, 23.688], [4.016, 5.547, 23.635], [9.23, 4.262, 18.026], [5.681, 4.476, 18.108], [9.811, 6.966, 17.736], [9.256, 5.594, 21.681], [4.039, 1.674, 19.883], [9.265, 8.315, 21.873], [9.265, 1.593, 23.26], [5.765, 10.842, 21.676], [5.575, 9.631, 17.942], [5.546, 8.494, 14.549], [5.801, 10.918, 19.475], [0.481, 9.703, 20.07], [2.266, 6.842, 23.262], [0.492, 6.968, 19.988], [2.186, 9.706, 18.048], [9.255, 10.842, 21.675], [7.478, 6.806, 19.145], [7.514, 5.549, 23.643], [5.765, 5.593, 21.68], [5.767, 1.592, 23.261], [9.173, 1.638, 17.67], [5.885, 5.775, 19.629], [3.962, 9.661, 19.996], [4.016, 2.738, 23.687], [0.517, 4.178, 22.161], [0.627, 3.161, 18.162], [2.271, 5.793, 19.554], [2.264, 5.589, 21.679], [7.526, 4.406, 20.012], [4.018, 9.427, 22.158], [2.267, 3.063, 21.87], [5.766, 8.314, 21.876], [2.264, 10.838, 21.674], [3.888, 8.532, 18.197], [9.272, 5.8, 19.416], [0.514, 10.797, 23.627], [0.517, 7.99, 23.687], [0.438, 1.702, 19.604], [5.644, 1.918, 17.896], [0.517, 9.426, 22.157], [8.718, 10.64, 15.825], [7.516, 4.183, 22.164], [9.163, 11.027, 19.642], [7.518, 7.991, 23.69], [4.017, 4.178, 22.161], [8.841, 2.369, 13.993], [7.356, 3.208, 18.203], [0.518, 2.738, 23.686], [9.265, 6.844, 23.264], [5.768, 3.065, 21.875], [4.237, 6.929, 19.387], [0.545, 8.346, 18.526], [5.767, 6.843, 23.265], [9.266, 3.066, 21.873], [0.515, 5.548, 23.632], [2.338, 4.473, 17.982], [4.028, 3.095, 18.501], [2.134, 7.198, 18.042], [2.266, 8.312, 21.872], [9.577, 9.859, 17.893], [7.516, 9.432, 22.161], [4.444, 7.797, 15.023], [4.274, 7.698, 16.364], [3.575, 7.181, 14.19], [3.945, 4.431, 20.058], [10.504, 8.73, 12.326], [9.174, 10.907, 17.033], [0.735, 8.458, 14.608], [0.172, 0.513, 13.922], [0.731, 8.054, 13.361], [1.598, 6.018, 15.669], [2.373, 1.969, 17.98], [7.507, 1.732, 19.614], [7.392, 3.346, 16.169], [9.702, 5.531, 12.958], [6.566, 1.174, 14.796], [7.637, 8.082, 16.634], [0.413, 3.284, 16.095], [9.215, 6.483, 12.109]]}, "run_times": ["melt and quench of 2 cells with the learned potential PET-MAD, 64 runs (162 atoms): 3,363 to 5,382 s each on 4 vCPUs (AMD EPYC).", "r²SCAN relaxation, 128 runs (162 atoms): 277 to 1,927 s each on 16 vCPUs (AMD EPYC, Intel Xeon).", "HSE06 single point, 4 runs (162 atoms): 402 to 919 s each on 16 vCPUs (AMD EPYC, Intel Xeon)."]}